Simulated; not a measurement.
{"material": "amorphous SiO₂/largely crystalline HfO₂ with an oxide layer of 50% Ag and 50% Dy", "family": "dipole layers between amorphous silica and largely crystalline hafnia", "design": {"dopant": "Ag", "codopant": "Dy", "share": 50}, "added_cations_1e14_per_cm2": {"Ag": 3.63, "Dy": 3.63}, "method": "Learned potentials made this structure. NEP89 quenched the two films, and PET-MAD relaxed them, and then, with every mass set to 25 u, melted the middle of the stack at 5000 K, held it at 3200 K for 4.5 ps, cooled it to 1400 K in 9 ps and then to 100 K, and relaxed it. r²SCAN in our DFT code at 500 eV (PAW, Γ point, dipole correction) then relaxed it for up to 12 steps, towards 0.12 eV/Å. Atoms tagged 0 stayed where the potentials put them, and those tagged 2 moved as one body. The undoped stacks' and crystalline oxides' values were calculated beforehand in our DFT code, with the same PAW files. A threshold shift is the vacuum step of a blank, which is the same stack with a layer of HfO₂, less this stack's. The learned potential is poor for open 4f shells, so it melted Y in place of Dy, and only the DFT relaxation tells the two apart. There Dy is trivalent, with its 4f electrons held in the core, so their levels are left out of the gap.", "check_against_measurements": "This method missed its check: for six elements, differences between mean shifts were 0.32 V off, where 0.25 was allowed and predicting no change gives 0.44. That supports a large change's direction, and not its size. The other quantities are unchecked. No measured shift was compared for Ag. Measured with Dy alone, in other stacks: about −0.25 V from a 1 nm cap, of which an unknown share reached the interface (Van Elshocht et al., Journal of Vacuum Science and Technology B 27, 209, 2009).", "limits": "There is no silicon channel, gate metal or fixed charge, and the layer was put at the interface by hand. The potentials have no explicit long-range electrostatics. PET-MAD's energies favour large dipoles more than r²SCAN's do, so it probably exaggerates differences between layers. The slab's free faces can set its gap. The melt's height is fixed by an assumed volume for each oxide, which the added thickness mostly repeats.", "note": "This is one small glass. Its step scatters from glass to glass by 0.6 to 1.2 V, depending on the layer, so only the mean of many is a prediction. A state's shares are as our DFT code divides it among the atoms, and another division would give other shares.", "caution": "Some of these results are doubtful; see the notes after them.", "zero_of_the_shifts": "The blank only adds HfO₂ to HfO₂, which should shift nothing, yet its vacuum step lies 0.26 ± 0.05 V from that of the stack with no layer, for an unknown cause. So the zero of these shifts is unsure by about that much, and those from the blank were mostly more negative than the measured ones.", "threshold_shift_of_all_cells_V": {"mean": -0.834, "standard_error": 0.084, "cells": 120, "mean_from_the_stack_with_no_layer": -0.566}, "r2SCAN": {"vacuum_step_hafnia_less_silica_eV": -1.682, "slab_gap_eV": 2.997, "highest_filled_state_shares": {"Si": 0.02, "O": 0.4, "Hf": 0.01, "Ag": 0.56, "Dy": 0.01}, "lowest_empty_state_shares": {"Si": 0.0, "O": 0.39, "Hf": 0.6, "Ag": 0.0, "Dy": 0.0}, "threshold_shift_V": 0.416, "largest_force_left_eV_per_angstrom": 0.102, "dopants": {"Ag": {"effective_coordination_number": 2.57, "oxygen_bond_angstrom": 2.249, "share_of_its_oxygens_on_Si": 0.62, "share_of_its_oxygens_on_Hf": 0.25}, "Dy": {"effective_coordination_number": 4.97, "oxygen_bond_angstrom": 2.254, "share_of_its_oxygens_on_Si": 0.37, "share_of_its_oxygens_on_Hf": 0.68}}, "Si_O_Si_bridges": 41, "oxygens_on_one_Si": 14, "O_O_bonds": 0}, "structure_from_the_learned_potentials": {"cell_angstrom": [10.5, 10.5, 29.0], "elements": "Si O Si O O O O O O Si O O Si O O O Si O O O Si O O O Si O O O O O Si O Si Si Si Si Si Si O O O O O Si Si O O O Si O O Si O Si Si O O Si O Si O O O O Si O O O O O Si O O O O Hf O O O O Hf O O Hf O Hf Hf O O O O O Hf O Hf O Hf O Hf Hf Hf O Hf O Hf O Hf O Hf O O Hf O O Hf O Hf O O O O O O Hf Hf Hf Hf O O O O Hf O O O O O O O O O Hf O O Ag Dy O Ag O O O O Dy O Ag O Ag Dy O Dy", "tags": "1101011001111011100000001111101011110001110010010010100110011011100100011222211212221212111121121112121222112221121122111211122112222222111122121111111111111111", "positions_angstrom": [[8.185, 4.688, 12.876], [8.164, 3.162, 12.376], [9.562, 9.841, 6.544], [2.074, 6.388, 11.798], [8.583, 8.67, 5.936], [0.047, 2.166, 11.795], [5.365, 10.077, 12.42], [3.155, 3.699, 8.099], [9.185, 4.072, 5.84], [2.942, 5.176, 12.424], [2.33, 8.791, 13.081], [3.286, 8.969, 15.615], [7.352, 7.636, 9.767], [2.905, 9.26, 7.832], [5.117, 7.495, 12.056], [5.925, 3.082, 10.166], [3.146, 8.267, 9.273], [1.441, 1.63, 7.535], [7.373, 2.01, 6.019], [2.531, 6.176, 7.549], [7.741, 3.559, 6.47], [5.068, 5.57, 7.829], [2.299, 7.861, 5.609], [6.284, 1.317, 8.29], [1.902, 8.962, 14.698], [1.355, 3.075, 9.814], [0.096, 8.0, 12.095], [4.344, 5.039, 11.566], [8.557, 0.609, 12.421], [8.574, 0.166, 7.561], [5.614, 6.579, 16.851], [7.752, 3.458, 8.126], [5.306, 8.929, 11.294], [7.079, 2.491, 9.263], [5.648, 6.004, 11.562], [8.948, 1.935, 11.641], [7.122, 0.737, 7.034], [2.515, 6.272, 5.932], [0.587, 4.054, 7.555], [4.388, 9.11, 9.957], [6.617, 3.32, 16.137], [3.574, 6.64, 9.479], [2.121, 0.061, 5.631], [1.067, 1.28, 5.966], [9.279, 7.118, 11.889], [4.037, 5.784, 5.455], [10.129, 0.573, 5.632], [1.948, 8.534, 10.338], [3.575, 5.255, 8.384], [0.416, 9.106, 7.056], [6.729, 5.348, 12.563], [7.108, 8.424, 6.635], [9.359, 5.508, 12.073], [5.492, 5.781, 6.269], [1.964, 9.177, 6.506], [6.836, 8.906, 10.681], [6.413, 6.356, 10.148], [1.657, 3.068, 8.271], [7.347, 8.009, 8.195], [1.554, 2.55, 11.342], [8.833, 7.385, 10.339], [6.373, 9.893, 6.476], [3.22, 5.544, 13.947], [2.609, 1.341, 11.333], [1.678, 7.943, 11.844], [0.985, 2.749, 5.257], [1.237, 5.369, 5.384], [8.364, 1.905, 10.104], [6.233, 7.219, 6.003], [6.572, 4.59, 5.943], [0.334, 4.105, 5.954], [8.34, 7.646, 13.114], [6.944, 6.458, 15.995], [2.38, 8.201, 21.923], [0.617, 3.268, 23.738], [4.129, 7.087, 22.209], [5.875, 5.681, 21.724], [0.548, 7.018, 20.052], [2.619, 8.559, 18.658], [7.633, 0.461, 23.674], [5.857, 1.001, 19.498], [4.125, 3.272, 23.736], [0.624, 0.459, 23.68], [4.123, 1.836, 22.211], [1.209, 10.401, 14.981], [0.629, 7.084, 22.216], [10.126, 5.808, 18.395], [7.621, 3.27, 23.734], [7.32, 9.734, 19.302], [9.612, 2.388, 16.914], [0.671, 4.161, 19.262], [3.585, 4.762, 19.653], [9.372, 4.42, 23.311], [8.145, 9.351, 15.291], [5.531, 4.756, 19.752], [2.368, 0.424, 21.726], [9.066, 8.722, 19.619], [3.941, 1.764, 20.131], [4.911, 2.567, 16.736], [2.371, 4.419, 23.311], [2.43, 6.685, 19.417], [5.873, 2.952, 21.916], [2.249, 5.771, 15.674], [4.122, 5.711, 23.677], [0.619, 1.834, 22.209], [4.136, 8.52, 23.738], [8.466, 4.004, 16.322], [0.199, 9.794, 19.535], [5.874, 4.421, 23.305], [7.629, 8.52, 23.735], [5.88, 8.204, 21.914], [5.923, 8.164, 19.41], [9.269, 7.67, 17.998], [9.372, 5.68, 21.73], [2.422, 3.12, 19.382], [7.618, 1.833, 20.111], [9.382, 9.672, 23.307], [9.383, 8.202, 21.922], [4.658, 9.775, 19.484], [1.654, 6.088, 17.736], [1.5, 4.021, 15.508], [0.634, 8.517, 23.743], [4.205, 5.908, 16.483], [3.877, 9.672, 17.336], [2.029, 10.325, 19.677], [7.624, 1.836, 22.205], [5.882, 9.669, 23.306], [3.059, 3.061, 17.549], [4.339, 7.09, 20.159], [5.877, 0.427, 21.724], [7.62, 5.713, 23.683], [7.629, 7.087, 22.21], [4.126, 0.461, 23.679], [2.37, 2.948, 21.926], [9.378, 0.427, 21.719], [2.366, 5.676, 21.728], [5.335, 0.745, 17.491], [8.578, 4.439, 18.421], [9.838, 5.57, 16.47], [3.81, 1.727, 15.34], [0.623, 5.709, 23.688], [2.381, 9.67, 23.311], [5.695, 3.076, 18.772], [9.371, 2.954, 21.917], [8.912, 0.561, 16.127], [1.698, 1.933, 15.955], [1.118, 7.544, 15.115], [4.11, 1.209, 9.608], [6.025, 6.061, 18.409], [2.11, 3.794, 12.234], [7.623, 7.28, 20.171], [8.541, 4.747, 14.44], [7.462, 9.624, 13.287], [0.981, 1.721, 20.016], [5.648, 1.773, 11.858], [5.38, 8.17, 17.406], [3.354, 1.043, 13.34], [8.898, 7.324, 15.425], [2.416, 0.534, 17.861], [9.488, 2.594, 19.21]]}, "structure_after_r2SCAN": {"cell_angstrom": [10.5, 10.5, 29.0], "elements": "Si O Si O O O O O O Si O O Si O O O Si O O O Si O O O Si O O O O O Si O Si Si Si Si Si Si O O O O O Si Si O O O Si O O Si O Si Si O O Si O Si O O O O Si O O O O O Si O O O O Hf O O O O Hf O O Hf O Hf Hf O O O O O Hf O Hf O Hf O Hf Hf Hf O Hf O Hf O Hf O Hf O O Hf O O Hf O Hf O O O O O O Hf Hf Hf Hf O O O O Hf O O O O O O O O O Hf O O Ag Dy O Ag O O O O Dy O Ag O Ag Dy O Dy", "tags": "1101011001111011100000001111101011110001110010010010100110011011100100011222211212221212111121121112121222112221121122111211122112222222111122121111111111111111", "positions_angstrom": [[8.063, 4.501, 12.766], [8.05, 2.93, 12.402], [9.562, 9.841, 6.544], [1.942, 6.156, 11.575], [8.583, 8.67, 5.936], [-0.012, 2.082, 11.773], [5.355, 9.949, 12.449], [3.155, 3.699, 8.099], [9.185, 4.072, 5.84], [2.867, 5.027, 12.271], [2.242, 8.527, 12.939], [3.138, 8.592, 15.437], [7.301, 7.549, 9.731], [2.905, 9.26, 7.832], [5.069, 7.361, 12.018], [5.938, 3.047, 10.191], [3.11, 8.249, 9.246], [1.441, 1.63, 7.535], [7.373, 2.01, 6.019], [2.531, 6.176, 7.549], [7.741, 3.559, 6.47], [5.068, 5.57, 7.829], [2.299, 7.861, 5.609], [6.284, 1.317, 8.29], [1.753, 8.648, 14.535], [1.302, 3.063, 9.799], [0.012, 7.752, 12.021], [4.255, 4.93, 11.391], [8.55, 0.407, 12.317], [8.574, 0.166, 7.561], [5.494, 6.244, 16.671], [7.752, 3.458, 8.126], [5.248, 8.82, 11.3], [7.079, 2.475, 9.254], [5.57, 5.878, 11.47], [8.906, 1.78, 11.602], [7.122, 0.737, 7.034], [2.515, 6.272, 5.932], [0.587, 4.054, 7.555], [4.294, 9.1, 10.018], [6.511, 2.997, 15.855], [3.603, 6.652, 9.458], [2.121, 0.061, 5.631], [1.067, 1.28, 5.966], [9.2, 6.881, 11.773], [4.037, 5.784, 5.455], [10.129, 0.573, 5.632], [1.828, 8.406, 10.23], [3.575, 5.255, 8.384], [0.416, 9.106, 7.056], [6.6, 5.143, 12.473], [7.108, 8.424, 6.635], [9.222, 5.262, 11.888], [5.492, 5.781, 6.269], [1.964, 9.177, 6.506], [6.776, 8.79, 10.678], [6.369, 6.263, 10.09], [1.657, 3.068, 8.271], [7.347, 8.009, 8.195], [1.491, 2.416, 11.272], [8.785, 7.245, 10.245], [6.373, 9.893, 6.476], [3.136, 5.473, 13.773], [2.478, 1.155, 11.166], [1.574, 7.721, 11.691], [0.985, 2.749, 5.257], [1.237, 5.369, 5.384], [8.356, 1.84, 10.062], [6.233, 7.219, 6.003], [6.572, 4.59, 5.943], [0.334, 4.105, 5.954], [8.249, 7.394, 12.991], [6.871, 6.12, 15.889], [2.257, 7.919, 21.678], [0.494, 2.986, 23.493], [4.006, 6.805, 21.964], [5.752, 5.399, 21.479], [0.428, 6.743, 19.827], [2.497, 8.278, 18.431], [7.51, 0.179, 23.43], [5.748, 0.704, 19.236], [4.002, 2.99, 23.491], [0.5, 0.177, 23.436], [4.0, 1.554, 21.966], [1.076, 10.086, 14.834], [0.506, 6.803, 21.971], [10.013, 5.505, 18.214], [7.498, 2.988, 23.489], [7.197, 9.456, 19.055], [9.509, 2.138, 16.704], [0.536, 3.863, 19.065], [3.493, 4.466, 19.441], [9.248, 4.138, 23.066], [8.117, 9.059, 15.187], [5.432, 4.404, 19.543], [2.244, 0.142, 21.481], [8.948, 8.438, 19.36], [3.821, 1.484, 19.888], [4.794, 2.286, 16.492], [2.248, 4.137, 23.066], [2.319, 6.42, 19.197], [5.75, 2.67, 21.671], [2.126, 5.481, 15.485], [3.998, 5.429, 23.432], [0.496, 1.552, 21.964], [4.012, 8.238, 23.493], [8.332, 3.75, 16.136], [0.079, 9.508, 19.315], [5.751, 4.139, 23.06], [7.506, 8.238, 23.491], [5.756, 7.922, 21.669], [5.797, 7.878, 19.181], [9.166, 7.374, 17.757], [9.249, 5.398, 21.485], [2.311, 2.842, 19.14], [7.49, 1.577, 19.871], [9.259, 9.39, 23.062], [9.259, 7.92, 21.678], [4.54, 9.496, 19.231], [1.562, 5.776, 17.544], [1.438, 3.73, 15.231], [0.511, 8.235, 23.498], [4.114, 5.522, 16.301], [3.766, 9.396, 17.087], [1.916, 10.039, 19.431], [7.501, 1.554, 21.96], [5.759, 9.387, 23.061], [2.926, 2.769, 17.309], [4.207, 6.841, 19.933], [5.753, 0.146, 21.479], [7.497, 5.431, 23.438], [7.506, 6.805, 21.965], [4.003, 0.179, 23.434], [2.247, 2.666, 21.681], [9.254, 0.145, 21.474], [2.242, 5.394, 21.483], [5.237, 0.455, 17.24], [8.435, 4.147, 18.215], [9.8, 5.24, 16.307], [3.692, 1.328, 15.17], [0.5, 5.427, 23.443], [2.257, 9.388, 23.066], [5.568, 2.77, 18.493], [9.248, 2.672, 21.673], [8.834, 0.281, 15.988], [1.577, 1.633, 15.728], [0.94, 7.247, 14.935], [4.119, 1.217, 9.607], [5.881, 5.752, 18.241], [2.132, 3.59, 12.193], [7.512, 7.003, 19.93], [8.461, 4.65, 14.314], [7.457, 9.409, 13.199], [0.871, 1.436, 19.777], [5.652, 1.675, 11.86], [5.23, 7.844, 17.182], [3.266, 0.771, 13.13], [8.834, 7.002, 15.268], [2.31, 0.246, 17.628], [9.382, 2.285, 18.97]]}, "notes_on_the_results": {"known_limit": "Where our DFT code holds a lanthanide's 4f shell in the core, it uses pslibrary's PAW files with an added f projector. That projector was set by agreement with VASP, so a repeat in VASP isn't wholly independent. "}, "run_times": ["melt and quench of 2 cells with the learned potential PET-MAD, 64 runs (160 atoms): 2,062 to 4,887 s each on 4 vCPUs (AMD EPYC, Intel Xeon).", "r²SCAN relaxation in our DFT code, 120 runs (160 atoms): 135 to 909 s each on 16 vCPUs (AMD EPYC, Intel Xeon).", "HSE06 single point in our DFT code, 3 runs (160 atoms): 547 to 818 s each on 16 vCPUs (AMD EPYC)."]}